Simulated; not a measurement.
{"film": "amorphous Ga–Zn oxide (Ga:Zn = 2:1)", "defect": "none", "method": "Plane-wave PAW DFT in VASP 6.6.1, with the potentials In_d, Ga_d_GW, Zn, O and H, at 450 eV, in a periodic amorphous cell of about 72 metal atoms, made self-consistent at the one k-point (¼, ¼, ¼). Each run begins with a rough one in PBEsol, which in a charged cell gives a BRMIX warning, as it starts from neutral atoms. Every run is a single point at a structure that r²SCAN relaxed in our DFT code, in a cell that a learned potential had quenched. r²SCAN and LAK are meta-GGAs, and HSE06 is a screened hybrid. A shift is a core electron's binding energy, as XPS sees it, less its element's mean in the perfect cell. An initial-state shift has no hole, and is that of the depth of r²SCAN's 1s level, for the metals too. A shift with the hole comes from the cost in total energy of taking an electron from one atom's O 1s, In 3d, Ga 2p or Zn 2p shell and out of the cell, while the valence electrons relax, without spin, and the atoms and the other core electrons are held. That cost less the 1s level's depth is set against its mean over eight O, or two atoms of that metal, drawn at random from the perfect cell, and the difference is added to the initial-state shift. So a cell's drawn atoms of one element have the same mean shift in every method, and the methods' agreement on the metals is partly by construction. The crystals were relaxed in r²SCAN in VASP, and then run likewise. In, Ga and Zn count as bonded to O within 2.65, 2.35 and 2.5 Å, and to H within 2.45, 2.2 and 2.25, and H to O within 1.3.", "film's_making": "The film is modelled by 8 cubic, periodic and stoichiometric cells of 168 atoms, with no surface and no hydrogen of their own. A learned potential cooled each from a melt, at 10 K/ps from 1,900 to 700 K, at no pressure. r²SCAN relaxed the cells to zero pressure, though a cube keeps a shear stress of about 1 GPa, and aged them: it put a vacancy (neutral, and +2) or a proton at each O, or a hydride beside each metal atom, relaxed, undid that and relaxed again, and kept any form that was over 0.04 eV lower with no O–O or metal–metal bond. A wider search can still find lower ones. A sputtered or ALD film isn't made so, and its structure may differ.", "known_errors": "An initial-state shift can have the wrong sign beside a defect: in our first 450 or so defects, r²SCAN's hole added 0.4 to 1.0 eV at a hydroxyl, and took 0.3 to 1.0 eV from a metal with trapped electrons, 0.2 ± 0.1 from a hydride's metal and 0.1 ± 0.2 from an O beside a vacancy. Beside a charged defect that was alone, with no free carriers, the shifts would be roughly 0.2 eV higher for each positive charge and lower for each negative one, which can be 100% of them, and that isn't added. The few drawn atoms leave the zero of the shifts with a hole unsure by about 0.04 eV, or 8% of a shift of 0.5 eV. In five defects' cells, a cutoff of 600 eV or four k-points moved r²SCAN's shifts by at most 0.01 eV, or 2% of their mean size. Between gases, such shifts were within about 5% of those of PySCF with all electrons, though each metal had only two or three gases. No larger cell was tried, and no second code has repeated a film.", "lab_check": "Against hydroxyls' measured O 1s shifts in eight crystalline hydroxides and oxyhydroxides, r²SCAN's were 14% (0.16 eV) off on average, mostly too small, which passes our bar of 25%. LAK's and HSE06's were 12% off. In amorphous InGaZnO₄, ZnGa₂O₄ and ZnAl₂O₄, seven separations of O 1s from a metal's line, less the same in that metal's own oxide, were 92% (0.23 eV) off in r²SCAN, which misses that bar, though the sources themselves scatter by 0.1 to 0.3 eV. The shifts of metal–metal bonds in GaSe and InSe had the right sign and were 33% too small, but are too few for a test. No shift at a vacancy or a hydride was checked.", "series": "XPS shifts: perfect cells of amorphous Ga–Zn oxide (Ga:Zn = 2:1)", "cell": {"name": "cell 8", "atoms": "Ga48 Zn24 O96", "side_Å": 12.94, "film's_density_g/cm³": 5.08}, "atoms": [{"line": "Ga 2p of atom 0", "neighbours": "O at 1.87, 1.90, 1.90, 1.94 and 2.03 Å; nearest metal Ga at 2.88 Å", "initial-state_shift_in_r²SCAN_eV": -0.28, "shift_with_the_hole_eV": {"r²SCAN": -0.31, "LAK": -0.29, "HSE06": -0.33}}, {"line": "Ga 2p of atom 45", "neighbours": "O at 1.81, 1.82, 1.84 and 1.86 Å; nearest metal Ga at 3.12 Å", "initial-state_shift_in_r²SCAN_eV": -0.03, "shift_with_the_hole_eV": {"r²SCAN": 0.0, "LAK": -0.03, "HSE06": 0.02}}, {"line": "Zn 2p of atom 57", "neighbours": "O at 1.85, 1.93, 2.05 and 2.09 Å; nearest metal Ga at 2.68 Å", "initial-state_shift_in_r²SCAN_eV": -0.16, "shift_with_the_hole_eV": {"r²SCAN": -0.18, "LAK": -0.17, "HSE06": -0.19}}, {"line": "Zn 2p of atom 69", "neighbours": "O at 1.92, 1.93, 1.94 and 2.05 Å; nearest metal Ga at 2.97 Å", "initial-state_shift_in_r²SCAN_eV": -0.17, "shift_with_the_hole_eV": {"r²SCAN": -0.14, "LAK": -0.15, "HSE06": -0.14}}, {"line": "O 1s of atom 76", "neighbours_(and_how_many_O_each_metal_has)": "Ga at 1.79 Å (4 O), Ga at 1.88 Å (4 O), Zn at 1.94 Å (4 O)", "initial-state_shift_in_r²SCAN_eV": -0.11, "shift_with_the_hole_eV": {"r²SCAN": -0.04, "LAK": -0.05, "HSE06": -0.05}}, {"line": "O 1s of atom 79", "neighbours_(and_how_many_O_each_metal_has)": "Ga at 1.83 Å (4 O), Ga at 1.85 Å (4 O), Zn at 1.96 Å (4 O)", "initial-state_shift_in_r²SCAN_eV": 0.1, "shift_with_the_hole_eV": {"r²SCAN": 0.13, "LAK": 0.11, "HSE06": 0.13}}, {"line": "O 1s of atom 84", "neighbours_(and_how_many_O_each_metal_has)": "Ga at 1.81 Å (4 O), Ga at 1.84 Å (5 O), Zn at 2.06 Å (4 O)", "initial-state_shift_in_r²SCAN_eV": -0.14, "shift_with_the_hole_eV": {"r²SCAN": -0.1, "LAK": -0.09, "HSE06": -0.09}}, {"line": "O 1s of atom 96", "neighbours_(and_how_many_O_each_metal_has)": "Ga at 1.86 Å (4 O), Ga at 1.89 Å (4 O), Ga at 1.90 Å (4 O)", "initial-state_shift_in_r²SCAN_eV": 0.42, "shift_with_the_hole_eV": {"r²SCAN": 0.5, "LAK": 0.51, "HSE06": 0.52}}, {"line": "O 1s of atom 104", "neighbours_(and_how_many_O_each_metal_has)": "Ga at 1.86 Å (4 O), Ga at 1.87 Å (4 O), Ga at 1.88 Å (4 O)", "initial-state_shift_in_r²SCAN_eV": 0.62, "shift_with_the_hole_eV": {"r²SCAN": 0.75, "LAK": 0.75, "HSE06": 0.77}}, {"line": "O 1s of atom 115", "neighbours_(and_how_many_O_each_metal_has)": "Ga at 1.87 Å (4 O), Ga at 1.89 Å (4 O), Zn at 1.99 Å (4 O)", "initial-state_shift_in_r²SCAN_eV": 0.33, "shift_with_the_hole_eV": {"r²SCAN": 0.19, "LAK": 0.19, "HSE06": 0.2}}, {"line": "O 1s of atom 118", "neighbours_(and_how_many_O_each_metal_has)": "Ga at 1.85 Å (4 O), Ga at 1.86 Å (4 O), Zn at 1.99 Å (4 O)", "initial-state_shift_in_r²SCAN_eV": 0.15, "shift_with_the_hole_eV": {"r²SCAN": 0.09, "LAK": 0.11, "HSE06": 0.1}}, {"line": "O 1s of atom 149", "neighbours_(and_how_many_O_each_metal_has)": "Zn at 1.87 Å (4 O), Ga at 1.88 Å (5 O), Zn at 1.95 Å (4 O)", "initial-state_shift_in_r²SCAN_eV": -0.59, "shift_with_the_hole_eV": {"r²SCAN": -0.75, "LAK": -0.76, "HSE06": -0.8}}], "initial-state_shifts_of_all_its_atoms_in_r²SCAN_eV": {"Ga": {"atoms": 48, "standard_deviation": 0.24, "least": -0.66, "most": 0.77, "mean_by_neighbours,_where_three_or_more_have_them": {"the 38 with 4 O": 0.04, "the 10 with 5 O": -0.14}}, "Zn": {"atoms": 24, "standard_deviation": 0.38, "least": -0.59, "most": 0.78, "mean_by_neighbours,_where_three_or_more_have_them": {"the 3 with 3 O": 0.71, "the 20 with 4 O": -0.12}}, "O": {"atoms": 96, "standard_deviation": 0.35, "least": -0.94, "most": 0.85, "mean_by_neighbours,_where_three_or_more_have_them": {"the 53 with Ga2Zn": 0.03, "the 5 with Ga2Zn2": 0.06, "the 23 with Ga3": 0.14, "the 11 with GaZn2": -0.37}}}, "mean_binding_energy_of_O_1s_less_a_metal_line's,_less_the_same_in_its_crystalline_oxide_eV": {"Ga 2p, against β-Ga₂O₃": {"r²SCAN": -0.06, "LAK": -0.02, "HSE06": -0.06}, "Zn 2p, against ZnO": {"r²SCAN": -0.04, "LAK": 0.02, "HSE06": 0.0}}, "mean_seconds_for_one_hole_on_16_vCPUs,_with_the_last_two_starting_from_r²SCAN's_orbitals": {"the start in PBEsol": 262, "r²SCAN": 325, "LAK": 324, "HSE06": 2736}, "run_times": ["r²SCAN ground state, with core levels and field gradients, in VASP (168 atoms): 736 s on 16 vCPUs (AMD EPYC).", "single points with a core hole in r²SCAN, then LAK, then HSE06, in VASP, 12 runs (168 atoms): 2,284 to 5,342 s each on 16 vCPUs (AMD EPYC, Intel Xeon).", "LAK ground state, with core levels and field gradients, in VASP (168 atoms): 845 s on 16 vCPUs (AMD EPYC).", "HSE06 ground state, with core levels and field gradients, in VASP (168 atoms): 3,161 s on 16 vCPUs (AMD EPYC)."]}